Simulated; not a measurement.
{"formula": "MgAg14Ge", "space_group": "Amm2", "property": "electric field gradients and quadrupole couplings", "method": {"name": "r²SCAN", "program": "dft", "known_error": "In our tests on 74 crystals, 83 quadrupole couplings of various elements lay typically 10% from the measured ones, and within 25% four times in five, though small ones can be far off."}, "notes": ["The gradients are for atoms at rest. Vzz is the tensor's principal value of largest size. A coupling is the size of eQVzz/h, for the isotope's tabulated quadrupole moment Q (Stone, IAEA, INDC(NDS)-0833, 2021). A site's number counts its element's sites in the structure's order."], "caution": "Some of these results are doubtful; see the notes after them.", "values": {"sites": {"Mg": {"Vzz_1e21_V_per_m2": -0.3, "asymmetry": 0.47, "Vzz_axis": "along c", "isotope": "25Mg", "quadrupole_coupling_size_MHz": 1.46, "highest_NQR_line_MHz": 0.42}, "Ag1": {"Vzz_1e21_V_per_m2": null}, "Ag2": {"Vzz_1e21_V_per_m2": null}, "Ag3": {"Vzz_1e21_V_per_m2": -0.95, "asymmetry": 0.42}, "Ag4": {"Vzz_1e21_V_per_m2": 1.23, "asymmetry": 0.4}, "Ag5": {"Vzz_1e21_V_per_m2": 2.06, "asymmetry": 0.15}, "Ag6": {"Vzz_1e21_V_per_m2": null}, "Ag7": {"Vzz_1e21_V_per_m2": 1.7, "asymmetry": 0.36}, "Ge": {"Vzz_1e21_V_per_m2": -5.05, "asymmetry": 0.2, "isotope": "73Ge", "quadrupole_coupling_size_MHz": 23.9, "highest_NQR_line_MHz": 3.97}}}, "structure": {"cell": {"a": 9.479, "b": 5.813, "c": 10.084}, "sites": [["Mg", "2a", 0, 0, 0], ["Ag", "2b", 0.5, 0, 0.1672], ["Ag", "2b", 0.5, 0, 0.6661], ["Ag", "4c", 0.2495, 0, 0.3335], ["Ag", "4c", 0.2517, 0, 0.8333], ["Ag", "4d", 0, 0.2494, 0.7513], ["Ag", "4e", 0.5, 0.2495, 0.4169], ["Ag", "8f", 0.2498, 0.2487, 0.0832], ["Ge", "2a", 0, 0, 0.5042]], "relaxed_in": "r²SCAN", "starting_structure": "a calculated one from the Alexandria database"}, "ground_state": {"method": "r²SCAN", "program": "dft", "energy_above_hull_meV_per_atom": 35, "magnetic_order": "none"}, "notes_on_the_results": {"notes": ["In 10²¹ V/m², Vzz comes out as −0.57 (asymmetry 0.25) at Ag1, +0.81 (asymmetry 0.03) at Ag2 and +0.27 (asymmetry 0.15) at Ag6. That isn't given as a value, since it changes much with the k-points.", "At Ag3, Ag4, Ag5, Ag7 and Ge, a coarser mesh of k-points may change the gradient by up to a quarter, or by 0.04 × 10²¹ V/m² where it is small."]}, "run_times": {"this_property": ["r²SCAN single point with electric field gradients, 2 runs (16 atoms): 44 s (400 k-points) and 97 s (847 k-points) on 16 vCPUs (Intel Xeon)."]}}